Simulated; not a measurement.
{"formula": "Ca2Bi2O2Se3", "space_group": "C2/m", "property": "refractive index and optical absorption", "method": {"name": "r²SCAN by independent particles, moved to HSE06's gap, without excitons, local fields, phonons or spin–orbit coupling", "program": "dft", "known_error": "In our tests on 54 crystals with direct gaps over 1.2 eV, it missed the refractive index measured below the gap by 3% on average, while Abbe numbers were about a quarter too high, and absorption near the edge was often only half the measured."}, "notes": ["If p, d or f levels of Bi form a band edge, spin–orbit coupling mixes them, which can shrink the spread between polarisations.", "The onsets share the error of HSE06's gap. In our tests on 56 compounds of Tl, Pb or Bi, HSE06 without spin–orbit coupling missed the measured gap by 0.5 eV on average, and was usually too wide.", "Coordinates of k are in the reciprocal axes of the conventional cell.", "The remaining notes are on the crystal's structure and ground state.", "Without spin–orbit coupling, the gap in r²SCAN of a compound of Pb, Bi or Po can be far wider than the real one, as it is in PbTe and Bi₂Te₃.", "With spin–orbit coupling a gap in r²SCAN is usually too narrow, so it needn't be nearer the real one than the gap without."], "caution": "Some of these results are doubtful; see the notes after them.", "structure": {"cell": {"a": 13.262, "b": 4.004, "c": 9.269, "beta": 122.46}, "sites": [["Ca", "4i", 0.1184, 0, 0.4036], ["Bi", "4i", 0.3062, 0, 0.8638], ["O", "4i", 0.3125, 0, 0.641], ["Se", "2a", 0, 0, 0], ["Se", "4i", 0.3776, 0, 0.2923]], "relaxed_in": "r²SCAN", "starting_structure": "a calculated one, made by putting other elements into a structure from the Materials Project or the Crystallography Open Database and relaxing it with the learned potential PET-OMat"}, "values": {"refractive_index_at_long_wavelengths": 3.15, "electronic_permittivity": 9.92, "refractive_index_at_589_nm": 4.07, "refractive_index_at_589_nm_by_polarisation": {"at 8° from c": 2.59, "along b": 4.6, "nearly perpendicular to the bc plane": 4.68}, "birefringence_at_long_wavelengths": 1.105, "birefringence_at_589_nm": 2.093, "abbe_number": null, "onset_of_direct_absorption_at_1_per_μm_eV": 1.65, "onset_above_band_gap_eV": 0.4, "onset_of_direct_absorption_at_10_per_μm_eV": 2.33, "direct_absorption_at_589_nm_per_μm": 3.8, "efficiency_of_an_ideal_solar_cell_0.5_μm_thick_by_direct_absorption_percent": 20.0}, "ground_state": {"method": "r²SCAN", "program": "dft", "energy_above_hull_meV_per_atom": 17, "magnetic_order": "none"}, "notes_on_the_results": {"notes": ["Every transition is moved up by 0.17 eV, which makes the least direct gap 1.58 eV, as in HSE06. The band gap in HSE06 is 1.24 eV, and without phonons nothing is absorbed between the two.", "The transition across r²SCAN's least direct gap, at the zone-boundary point k = (1, 0, 0), is allowed: its Kane energy 2|p|²/m is 2.10 eV, as a mean over polarisations.", "Some polarisation reaches 1 per μm at 1.59 eV, and at 2.49 eV all of them do, a spread of 0.90 eV. The first polarisation lies nearly perpendicular to the bc plane and the last at 13° from c, 86° apart.", "Up to 9 eV, the mean ε₂, smoothed, has peaks of 18 at 3.1 eV and 6.1 at 6.9 eV.", "Light of 589 nm lies above the direct gap, so the index there is the real part of a complex one, which we haven't tested and which can change fast with the wavelength. The mean index rises by 0.6896 from 656 to 486 nm, for an Abbe number of 4.5, which doesn't count, since the crystal absorbs at or near those wavelengths.", "Sunlight (AM1.5G) offers 37.8 mA/cm² above the band gap of 1.24 eV, of which a film 500 nm thick on a mirror, with no reflection at its front, absorbs 23.2 by direct transitions. With only the radiative loss of a perfect absorber with that gap, a film's efficiency would be 20.0%. With so indirect a gap a real film also absorbs with a phonon's help, as silicon does, and could be far more efficient.", "Spin–orbit coupling, which is left out, narrows the least direct gap by 0.54 eV, and may move the onsets by as much. The absorption at 589 nm could then be much stronger. A solar cell's efficiency could be far from this one."]}, "run_times": {"this_property": ["HSE06 single point with band energies (9 atoms, 81 k-points, bands at 4 k-points): 31 s on 16 vCPUs (AMD EPYC).", "r²SCAN single point with independent-particle optics, 2 runs (9 atoms, 108 k-points): 17 s (1 k-point for the optics, 24 empty bands) and 7.2 min (49 empty bands) on 4 vCPUs (AMD EPYC).", "Together these used 38 vCPU-minutes."]}}